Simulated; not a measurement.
{"formula": "KAuH", "space_group": "C2/m", "property": "Mössbauer parameters", "of": {"nucleus": "197Au"}, "method": {"name": "r²SCAN", "program": "dft", "known_error": "Those of linear gold(I) were 11 to 38% too small, and those of square-planar gold(III) up to 1.9 mm/s off, most of all where the measured one is near zero."}, "notes": ["Spin–orbit coupling is left out, which can move the gradients at and beside Au. In our tests it moved some heavy elements' by next to nothing, and Bi's in Bi₂Se₃ by over half.", "The line was fitted to shifts from −1.47 to +2.45 mm/s, so one outside that range may be further off."], "structure": {"cell": {"a": 13.034, "b": 4.376, "c": 5.055, "beta": 90.39}, "sites": [["K", "4i", 0.1337, 0, 0.2871], ["Au", "4i", 0.4291, 0, 0.1828], ["H", "4i", 0.3344, 0, 0.4077]], "relaxed_in": "r²SCAN", "starting_structure": "a calculated one from the Alexandria database"}, "values": {"sites": {"Au": {"isomer_shift_mm_per_s": null, "quadrupole_splitting_mm_per_s": -9.62, "Vzz_1e21_V_per_m2": -90.7, "asymmetry": 0.04, "Vzz_axis": "towards a neighbouring H"}}}, "ground_state": {"method": "r²SCAN", "program": "dft", "energy_above_hull_meV_per_atom": 32, "magnetic_order": "none"}, "notes_on_the_results": {"notes": ["The parameters are for atoms at rest. Velocities are for the γ ray of 77.3 keV. The splitting has the sign of eQVzz, for the ground level's tabulated quadrupole moment Q of +547 mb (Stone, IAEA, INDC(NDS)-0833, 2021).", "At Au the isomer shift comes out as +5.55 mm/s.", "By Löwdin's projections in the DFT code, Au's d orbitals hold 9.79 electrons, and dxy + dx²−y² − (dxz + dyz)/2 − dz² is +0.17, with z along the axis of Vzz. These counts move charge from anions to cations, so they compare only between sites with like neighbours, and to about 0.03 electron. A positive imbalance makes Vzz more positive, but uneven p orbitals, which aren't counted, often outweigh it.", "The isomer shift is against a source in Pt, from the density at the nucleus by a straight line that is fitted to the measured shifts of 12 sites. It misses those by nearly a fifth of their range, so the shift isn't given as a value.", "The remaining notes are on the crystal's structure and ground state.", "At its size, the gap in r²SCAN is typically 20 to 40% too narrow, by our tests, and can be under half the real one."]}, "run_times": {"this_property": ["r²SCAN single point with electric field gradients (6 atoms, 240 k-points): 10 s on 4 vCPUs (Intel Xeon).", "r²SCAN single point (6 atoms, 240 k-points): 16 s on 4 vCPUs (Intel Xeon).", "Together these used 1.7 vCPU-minutes."]}}